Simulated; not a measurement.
{"material": "amorphous SiO₂/largely crystalline HfO₂ with an oxide layer of 50% Mg and 50% Th", "family": "dipole layers between amorphous silica and largely crystalline hafnia", "design": {"dopant": "Th", "codopant": "Mg", "share": 50}, "added_cations_1e14_per_cm2": {"Mg": 3.63, "Th": 3.63}, "method": "Learned potentials made this structure. NEP89 quenched the two films, and PET-MAD relaxed them, and then, with every mass set to 25 u, melted the middle of the stack at 5000 K, held it at 3200 K for 4.5 ps, cooled it to 1400 K in 9 ps and then to 100 K, and relaxed it. r²SCAN at 500 eV (PAW, Γ point, dipole correction) then relaxed it for up to 12 steps, towards 0.12 eV/Å. Atoms tagged 0 stayed where the potentials put them, and those tagged 2 moved as one body. The undoped stacks' and crystalline oxides' values were calculated beforehand in the DFT code, with the same PAW files. A threshold shift is the vacuum step of a blank, which is the same stack with a layer of HfO₂, less this stack's.", "check_against_measurements": "This method missed its check: for six elements, differences between mean shifts were 0.32 V off, where 0.25 was allowed and predicting no change gives 0.44. That supports a large change's direction, and not its size. The other quantities are unchecked. No measured shift was compared for Th.", "limits": "There is no silicon channel, gate metal or fixed charge, and the layer was put at the interface by hand. The potentials have no explicit long-range electrostatics. PET-MAD's energies favour large dipoles more than r²SCAN's do, so it probably exaggerates differences between layers. The slab's free faces can set its gap. The melt's height is fixed by an assumed volume for each oxide, which the added thickness mostly repeats.", "note": "This is one small glass. Its step scatters from glass to glass by 0.6 to 1.2 V, depending on the layer, so only the mean of many is a prediction. A state's shares are as the DFT code divides it among the atoms, and another division would give other shares.", "zero_of_the_shifts": "The blank only adds HfO₂ to HfO₂, which should shift nothing, yet its vacuum step lies 0.26 ± 0.05 V from that of the stack with no layer, for an unknown cause. So the zero of these shifts is unsure by about that much, and those from the blank were mostly more negative than the measured ones.", "threshold_shift_of_all_cells_V": {"mean": -0.279, "standard_error": 0.066, "cells": 128, "mean_from_the_stack_with_no_layer": -0.014}, "r2SCAN": {"vacuum_step_hafnia_less_silica_eV": -1.892, "slab_gap_eV": 4.01, "highest_filled_state_shares": {"O": 0.89, "Si": 0.0, "Hf": 0.01, "Th": 0.09, "Mg": 0.01}, "lowest_empty_state_shares": {"O": 0.39, "Si": 0.0, "Hf": 0.61, "Th": 0.0, "Mg": 0.0}, "threshold_shift_V": 0.067, "largest_force_left_eV_per_angstrom": 0.088, "dopants": {"Mg": {"effective_coordination_number": 4.21, "oxygen_bond_angstrom": 1.994, "share_of_its_oxygens_on_Si": 0.4, "share_of_its_oxygens_on_Hf": 0.47}, "Th": {"effective_coordination_number": 5.27, "oxygen_bond_angstrom": 2.323, "share_of_its_oxygens_on_Si": 0.42, "share_of_its_oxygens_on_Hf": 0.47}}, "Si_O_Si_bridges": 43, "oxygens_on_one_Si": 10, "O_O_bonds": 0}, "structure_from_the_learned_potentials": {"cell_angstrom": [10.5, 10.5, 28.0], "elements": "O Si O O O O O O Si Si O O O Si O O O Si O O Si O O O Si Si O Si Si Si Si O O O O O O Si Si O Si O Si O O O O O Si Si O O O Si O O O Si O O Si O Si O O Si Si O O O O O Hf O O O Hf O O O O O O O O O Hf O Hf O O O O O O O Hf O O O O O Hf O Hf O O O Hf O Hf Hf Hf O O O Hf O Hf Hf O O O Hf Hf O Hf O Hf O O Hf O O O Hf O Hf Hf Hf O Hf O O O O O Th Mg Mg Th Th O O Th O O O Mg Mg O O O O", "tags": "11000011000111110101000110110001100010001001010111000100100101010110100021211122221122221212212211122111121222221212111121122122212211111212211111111111111111111111", "positions_angstrom": [[3.702, 4.816, 11.704], [0.734, 1.163, 9.164], [7.84, 9.416, 5.538], [8.157, 5.403, 7.328], [1.144, 0.239, 5.785], [3.814, 4.537, 5.526], [5.848, 8.983, 10.315], [6.807, 0.863, 9.543], [5.002, 1.686, 6.061], [2.759, 5.348, 6.488], [5.724, 2.92, 5.315], [5.164, 2.855, 13.275], [4.274, 0.326, 9.378], [3.216, 0.505, 10.606], [8.676, 7.552, 12.282], [4.787, 7.28, 11.981], [7.448, 3.324, 8.836], [0.052, 4.912, 10.898], [1.737, 1.59, 7.907], [9.115, 10.308, 13.028], [8.158, 5.497, 5.7], [0.932, 2.723, 5.587], [3.029, 6.828, 5.907], [9.406, 4.813, 9.725], [10.004, 7.795, 11.459], [9.995, 9.21, 8.591], [9.784, 8.632, 10.066], [2.608, 3.606, 11.603], [6.322, 9.556, 6.104], [4.019, 7.942, 6.522], [8.679, 4.283, 8.378], [5.322, 5.773, 9.849], [0.352, 6.475, 11.069], [1.177, 5.092, 6.387], [6.14, 9.698, 7.722], [0.122, 8.522, 5.542], [1.036, 0.687, 13.086], [4.744, 5.787, 8.384], [5.435, 4.437, 5.769], [9.903, 0.354, 8.64], [4.98, 5.767, 11.425], [5.652, 0.36, 5.444], [0.051, 3.935, 6.165], [5.513, 2.931, 10.393], [9.838, 3.474, 7.56], [3.124, 2.046, 11.239], [8.956, 8.503, 7.578], [1.734, 0.196, 10.058], [0.173, 9.843, 13.338], [6.234, 2.3, 9.035], [4.578, 7.365, 7.959], [5.369, 8.294, 5.691], [9.338, 4.465, 5.211], [5.096, 8.898, 11.769], [8.583, 6.984, 5.3], [2.973, 9.179, 6.432], [0.061, 2.152, 10.232], [1.333, 9.26, 6.389], [5.412, 1.902, 7.606], [2.075, 3.384, 13.118], [9.041, 8.372, 5.956], [3.767, 9.901, 11.706], [1.845, 1.586, 6.287], [6.859, 5.744, 15.355], [5.596, 4.886, 7.331], [6.061, 3.232, 11.944], [5.768, 10.156, 9.213], [3.397, 1.702, 5.878], [0.592, 8.606, 12.406], [3.217, 5.222, 8.071], [0.969, 8.95, 7.946], [6.674, 5.241, 5.071], [6.247, 7.617, 22.503], [6.177, 4.9, 12.138], [10.203, 5.878, 22.876], [6.822, 7.357, 17.667], [7.747, 9.344, 17.387], [9.072, 2.378, 19.244], [2.145, 9.374, 22.924], [4.95, 9.366, 22.873], [2.463, 4.119, 21.1], [10.244, 4.13, 20.913], [1.074, 2.37, 18.885], [6.375, 2.301, 18.986], [2.145, 5.868, 22.918], [7.719, 0.62, 21.112], [6.245, 0.617, 22.5], [7.391, 9.37, 22.929], [10.485, 4.178, 18.757], [10.25, 0.621, 20.916], [9.238, 7.816, 17.156], [10.195, 2.381, 22.867], [2.469, 0.619, 21.108], [9.208, 3.976, 17.136], [5.0, 7.611, 20.915], [7.722, 7.624, 21.119], [2.533, 9.38, 17.708], [4.101, 3.736, 17.104], [9.804, 2.439, 14.516], [4.993, 4.116, 20.907], [2.139, 2.373, 22.918], [3.839, 9.362, 19.298], [5.202, 0.63, 18.769], [9.062, 9.422, 19.197], [2.487, 2.284, 17.424], [10.252, 7.635, 20.924], [9.131, 5.891, 19.116], [7.716, 4.125, 21.107], [3.583, 5.868, 21.39], [7.386, 2.37, 22.918], [8.834, 5.874, 21.403], [0.996, 4.122, 22.496], [2.658, 5.991, 17.366], [4.998, 0.613, 20.912], [6.33, 9.439, 18.938], [4.948, 5.862, 22.868], [8.152, 5.884, 16.87], [3.887, 7.778, 17.3], [10.461, 7.59, 18.819], [5.222, 7.727, 18.788], [4.944, 2.369, 22.865], [0.261, 9.506, 14.924], [1.122, 9.309, 19.125], [1.001, 7.624, 22.506], [0.996, 0.623, 22.501], [4.128, 5.826, 19.048], [3.585, 9.37, 21.395], [7.391, 5.867, 22.927], [8.829, 2.374, 21.393], [6.672, 2.797, 15.708], [10.201, 9.382, 22.887], [3.58, 2.37, 21.389], [3.82, 2.359, 19.266], [6.768, 4.535, 17.803], [6.528, 0.617, 17.106], [7.743, 2.46, 17.482], [9.1, 0.759, 17.147], [6.241, 4.118, 22.495], [10.364, 0.618, 18.805], [8.838, 9.374, 21.407], [2.47, 7.622, 21.111], [5.16, 3.956, 18.82], [1.203, 5.944, 18.968], [9.831, 5.944, 15.463], [1.81, 2.253, 15.526], [6.053, 9.43, 12.944], [1.391, 7.662, 17.073], [6.144, 0.732, 14.625], [2.655, 1.559, 13.81], [10.498, 7.755, 15.651], [9.588, 2.014, 12.236], [0.62, 4.201, 14.831], [10.053, 4.269, 12.318], [1.512, 4.224, 10.585], [5.216, 4.444, 15.08], [7.471, 9.329, 15.382], [1.228, 0.438, 17.234], [3.732, 0.57, 17.384], [0.091, 0.927, 15.632], [7.822, 8.75, 13.467], [7.412, 2.403, 12.181], [4.141, 0.646, 14.632], [1.434, 4.243, 17.197], [3.047, 5.528, 15.46]]}, "structure_after_r2SCAN": {"cell_angstrom": [10.5, 10.5, 28.0], "elements": "O Si O O O O O O Si Si O O O Si O O O Si O O Si O O O Si Si O Si Si Si Si O O O O O O Si Si O Si O Si O O O O O Si Si O O O Si O O O Si O O Si O Si O O Si Si O O O O O Hf O O O Hf O O O O O O O O O Hf O Hf O O O O O O O Hf O O O O O Hf O Hf O O O Hf O Hf Hf Hf O O O Hf O Hf Hf O O O Hf Hf O Hf O Hf O O Hf O O O Hf O Hf Hf Hf O Hf O O O O O Th Mg Mg Th Th O O Th O O O Mg Mg O O O O", "tags": "11000011000111110101000110110001100010001001010111000100100101010110100021211122221122221212212211122111121222221212111121122122212211111212211111111111111111111111", "positions_angstrom": [[3.636, 4.818, 11.434], [0.714, 1.178, 9.144], [7.84, 9.416, 5.538], [8.157, 5.403, 7.328], [1.144, 0.239, 5.785], [3.814, 4.537, 5.526], [5.783, 8.937, 10.248], [6.764, 0.858, 9.559], [5.002, 1.686, 6.061], [2.759, 5.348, 6.488], [5.724, 2.92, 5.315], [4.813, 2.848, 13.147], [4.23, 0.307, 9.306], [3.158, 0.476, 10.516], [8.801, 7.509, 12.33], [4.709, 7.247, 11.926], [7.448, 3.324, 8.836], [0.045, 4.94, 10.812], [1.737, 1.59, 7.907], [9.103, 10.31, 12.765], [8.158, 5.497, 5.7], [0.932, 2.723, 5.587], [3.029, 6.828, 5.907], [9.356, 4.886, 9.701], [10.068, 7.792, 11.424], [9.995, 9.21, 8.591], [9.751, 8.609, 10.048], [2.538, 3.61, 11.404], [6.322, 9.556, 6.104], [4.019, 7.942, 6.522], [8.679, 4.283, 8.378], [5.423, 5.78, 9.812], [0.426, 6.481, 11.022], [1.177, 5.092, 6.387], [6.14, 9.698, 7.722], [0.122, 8.522, 5.542], [0.959, 0.814, 12.878], [4.744, 5.787, 8.384], [5.435, 4.437, 5.769], [9.903, 0.354, 8.64], [4.939, 5.751, 11.343], [5.652, 0.36, 5.444], [0.051, 3.935, 6.165], [5.452, 2.932, 10.331], [9.838, 3.474, 7.56], [3.06, 2.044, 11.086], [8.956, 8.503, 7.578], [1.671, 0.158, 10.015], [0.174, 9.93, 13.131], [6.225, 2.296, 9.009], [4.578, 7.365, 7.959], [5.369, 8.294, 5.691], [9.338, 4.465, 5.211], [5.009, 8.863, 11.683], [8.583, 6.984, 5.3], [2.973, 9.179, 6.432], [0.025, 2.18, 10.183], [1.333, 9.26, 6.389], [5.412, 1.902, 7.606], [2.012, 3.484, 12.916], [9.041, 8.372, 5.956], [3.691, 9.861, 11.605], [1.845, 1.586, 6.287], [6.788, 5.909, 15.063], [5.596, 4.886, 7.331], [5.85, 3.164, 11.918], [5.729, 10.149, 9.191], [3.397, 1.702, 5.878], [0.676, 8.662, 12.285], [3.217, 5.222, 8.071], [0.969, 8.95, 7.946], [6.674, 5.241, 5.071], [6.104, 7.738, 22.196], [6.041, 4.832, 12.163], [10.06, 5.999, 22.569], [6.707, 7.476, 17.404], [7.631, 9.44, 17.142], [8.93, 2.502, 18.953], [2.002, 9.495, 22.617], [4.807, 9.487, 22.566], [2.32, 4.24, 20.793], [10.101, 4.251, 20.606], [0.936, 2.493, 18.622], [6.244, 2.425, 18.673], [2.003, 5.99, 22.61], [7.576, 0.741, 20.805], [6.102, 0.738, 22.193], [7.248, 9.492, 22.622], [10.351, 4.294, 18.462], [10.107, 0.742, 20.609], [9.126, 7.941, 16.871], [10.052, 2.502, 22.56], [2.326, 0.74, 20.801], [9.091, 4.075, 16.842], [4.857, 7.732, 20.608], [7.579, 7.745, 20.812], [2.408, 9.509, 17.396], [3.998, 3.811, 16.812], [9.683, 2.505, 14.307], [4.85, 4.237, 20.6], [1.996, 2.494, 22.611], [3.695, 9.477, 18.991], [5.079, 0.747, 18.47], [8.929, 9.546, 18.907], [2.366, 2.41, 17.17], [10.109, 7.756, 20.617], [8.998, 6.008, 18.825], [7.573, 4.246, 20.8], [3.441, 5.989, 21.083], [7.244, 2.492, 22.611], [8.691, 5.995, 21.096], [0.853, 4.244, 22.189], [2.527, 6.129, 17.084], [4.856, 0.734, 20.605], [6.188, 9.552, 18.668], [4.806, 5.983, 22.561], [8.044, 6.006, 16.576], [3.776, 7.909, 16.987], [10.345, 7.709, 18.521], [5.084, 7.849, 18.483], [4.801, 2.49, 22.558], [0.209, 9.629, 14.722], [0.994, 9.424, 18.819], [0.858, 7.745, 22.199], [0.853, 0.744, 22.194], [3.999, 5.945, 18.736], [3.442, 9.491, 21.088], [7.248, 5.988, 22.62], [8.686, 2.495, 21.086], [6.55, 2.889, 15.417], [10.058, 9.503, 22.58], [3.437, 2.491, 21.082], [3.688, 2.487, 18.976], [6.627, 4.661, 17.475], [6.418, 0.713, 16.839], [7.626, 2.567, 17.17], [8.991, 0.894, 16.864], [6.098, 4.239, 22.188], [10.237, 0.747, 18.513], [8.695, 9.495, 21.1], [2.327, 7.743, 20.804], [5.044, 4.072, 18.517], [1.072, 6.066, 18.689], [9.756, 6.043, 15.234], [1.73, 2.367, 15.27], [6.001, 9.41, 12.812], [1.274, 7.779, 16.791], [5.988, 0.756, 14.405], [2.634, 1.668, 13.588], [10.396, 7.858, 15.368], [9.411, 2.045, 12.111], [0.52, 4.291, 14.585], [10.006, 4.292, 12.209], [1.447, 4.222, 10.385], [5.127, 4.577, 14.854], [7.412, 9.44, 15.145], [1.12, 0.582, 16.98], [3.619, 0.698, 17.096], [0.012, 1.035, 15.382], [7.796, 8.789, 13.29], [7.126, 2.264, 12.305], [3.986, 0.54, 14.387], [1.327, 4.355, 16.94], [2.932, 5.639, 15.206]]}, "run_times": ["melt and quench of 2 cells with the learned potential PET-MAD, 64 runs (164 atoms): 2,047 to 6,307 s each on 4 vCPUs (AMD EPYC, Intel Xeon).", "r²SCAN relaxation, 128 runs (164 atoms): 174 to 1,179 s each on 16 vCPUs (AMD EPYC, Intel Xeon).", "HSE06 single point, 4 runs (164 atoms): 700 to 747 s each on 16 vCPUs (AMD EPYC)."]}